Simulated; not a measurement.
{"property": "adsorption energy", "adsorbate": "Cl", "adsorbate_name": "chlorine atom", "adsorbate_formula": "Cl", "surface": "bare Pd(111)", "series": ["Adsorption of single atoms on bare Pd(111), changing the element", "Adsorption of Cl on the close-packed faces of bare metals, changing the metal"], "definition": "The energy of the slab with one adsorbate, less those of the relaxed clean slab and the free adsorbate, so that a negative one means binding. It has no zero-point, thermal or spin–orbit term.", "method": "Plane-wave PAW DFT, with a dipole correction and Gaussian smearing of 0.2 eV, extrapolated to none. r²SCAN+rVV10 relaxed the slabs at a cutoff of 570 eV with a shifted 2×2 mesh, and their energies are single points with a shifted 3×3 mesh. rev-vdW-DF2, vdW-DF2 and RPBE each relaxed the lowest structure and its references again, with no search of its own (so a looser form may be lower in it) and with the slab scaled to its own lattice, at 510 eV (570 for vdW-DF2). The free adsorbate is in a box, at Γ with 0.01 eV of smearing. The DFT code's cutoffs are the middle of a smooth edge, and its single points have its search for lower electronic states. The slab's runs have no spin, though r²SCAN+rVV10 would lower the clean one's free energy at this smearing by 0.43 eV by making it magnetic, which is probably an artefact.", "slab": "The slab was cut from the bulk crystal, with 4 atomic layers. The lowest 2 are held at the bulk's places. Its cell has 64 Pd, and one adsorbate on one side, which is 0.95 per nm².", "search": "The learned potential PET-MAD with D3 and another learned potential proposed poses from 128 starts and 8 further moves. DFT took a few steps in 4 trials, and went on to relax 3. The search didn't look for reactions with the surface or for sites beneath it, which may lie lower. Starts were put in contact, so a barrier may lie between the gas and a structure here.", "known_errors": "Against 21 measured energies of atoms, CH₃, CO and NO on late transition metals, most at a higher coverage than ours, r²SCAN+rVV10 failed our check. It missed them by 0.55 eV on average (23% of their mean), always binding too strongly, and changes between like cases by 0.14 eV (38%). The other methods' errors in the energies were 20% in rev-vdW-DF2, 8% in vdW-DF2 and 8% in RPBE. For CO and NO alone r²SCAN+rVV10's error was 51%, and it put CO on another site on 4 of 5 metals where it is measured on top. None of those adsorbates had Cl. Against the RPA on its own structures, on Cu, Ru, Mo and TiN, r²SCAN+rVV10 bound molecules more strongly by 0.42 eV on average (44%, in 38 cases), and atoms and radicals by 0.45 eV (12%, in 17). rev-vdW-DF2 did so by 21% and 13%. In 70 random cases, two searches that were at least as thorough as this one differed by over 0.05 eV in five (by up to 1.2 eV, or about 50%), and in a sixth only one of them found a minimum with the molecule whole. So a lower structure is missed in a few per cent or more. In 25 cases, 1.3 to 2 times the area moved the energy by 0.02 eV on average (1%), and 0.19 at most. On ten metallic faces two more held layers moved CO's and O's energies by 0.06 eV on average (2%), and by 0.13 at most.", "adsorption_energy_eV": {"r²SCAN+rVV10": -3.45, "rev-vdW-DF2": -3.26, "vdW-DF2": -2.74, "RPBE": -2.71}, "the_same_from_half_of_Cl2_eV": {"r²SCAN+rVV10": -2.14, "rev-vdW-DF2": -1.84, "vdW-DF2": -1.6, "RPBE": -1.41}, "in_r²SCAN+rVV10": {"geometry": {"about": "A bond here is a distance within 0.4 Å of the sum of two covalent radii, or 0.3 Å with H.", "binding": "It is bonded to 3 Pd of the surface, in a hollow with no atom of the next layer beneath it.", "bonds_to_the_surface": {"adsorbate Cl to surface Pd": {"ang": [2.42, 2.43, 2.43], "bond_index_ICOBI": [0.24, 0.24, 0.24]}}, "height_of_its_lowest_Cl_over_the_outermost_Pd_ang": 1.78, "largest_move_in_the_slab_but_for_H_ang": {"Pd": 0.09}, "shortest_distance_to_its_periodic_images_ang": 11.0}, "parts_of_the_energy_eV": {"straining_the_slab": 0.11, "joining_the_two_in_those_shapes": -3.56}, "rVV10's_term_within_the_whole_eV": -0.2, "bader_charges_e": {"net_on_the_adsorbate's_atoms": -0.4, "at_its_closest_bonds_before_and_after": {"surface Pd": [-0.03, 0.09]}}, "work_function_clean_and_covered_eV": [5.33, 5.39], "d_band_centre_of_the_clean_site_from_the_fermi_level_eV": {"Pd": -1.82}, "moments_muB": {"free_adsorbate": 1.0, "clean_slab": 0.0, "slab_with_the_adsorbate": 0.0, "of_which_on_the_adsorbate_by_hirshfeld": 0.0}, "vibrations": {"about": "Harmonic and unscaled. The slab is fixed but for atoms bonded to the adsorbate (unless 6.5 or more times as heavy as their partner), so some modes are partly the slab's. The zero-point change is with all of it fixed. The adsorbed list has only modes with over 12% of their kinetic energy on the adsorbate. Modes against the surface are rough, and those under 100 cm⁻¹ aren't listed.", "adsorbed_per_cm": [253], "change_of_zero_point_energy_on_adsorption_eV": 0.03}, "other_relaxed_structures": [{"binding": "It is bonded to 3 Pd of the surface, in a hollow with an atom of the next layer beneath it.", "closest_bonds": ["adsorbate Cl to surface Pd, 2.44 Å", "adsorbate Cl to surface Pd, 2.45 Å"], "energy_from_the_same_zero_eV": -3.29}], "structure": {"about": "In Å, from the slab's nearest atom, with z along the outward normal.", "cell_ang": [[11.004, 0.0, 0.0], [-5.502, 9.529, 0.0], [0.0, 0.0, 24.0]], "adsorbate": ["Cl 1.44 -0.82 1.77"], "nearest_atoms_of_the_slab": ["Pd 0.00 0.00 0.00", "Pd 2.89 0.00 0.00", "Pd 1.45 -2.50 0.00", "Pd 1.45 2.37 -0.02", "Pd -1.33 -2.44 -0.02", "Pd 4.22 -2.44 -0.02", "Pd 1.44 0.76 -2.26", "Pd 0.07 -1.63 -2.26", "Pd 2.82 -1.63 -2.26", "Pd -1.32 2.37 -0.01"]}}, "as_the_other_functionals_relaxed_it": {"rev-vdW-DF2": {"lattice_longer_by_percent": 0.6, "bond_from_its_Cl_to_Pd_ang": 2.44}, "vdW-DF2": {"lattice_longer_by_percent": 5.1, "bond_from_its_Cl_to_Pd_ang": 2.54}, "RPBE": {"lattice_longer_by_percent": 2.3, "bond_from_its_Cl_to_Pd_ang": 2.48}}, "orbital_levels_from_the_vacuum_eV": {"about": "An empty level within 1.2 eV of the vacuum is left out.", "r²SCAN+rVV10": {"free_adsorbate": {"highest_filled": -8.41, "lowest_empty": -7.13}}}, "runs_below": "They are those on the slab with its adsorbate, and any that ran out of memory. The references' had like inputs, and are left out with their warnings. The first steps were stopped after six on purpose, which the DFT code can call a failure.", "run_times": ["relaxations with a learned potential, and not DFT (65 atoms): 4 s on one shared H100.", "search for poses with the learned potential PET-MAD-S 1.6.0 and D3 (65 atoms): 201 s on 16 vCPUs (Intel Xeon).", "r²SCAN+rVV10 first steps from several poses in the DFT code (65 atoms): 552 s on 8 vCPUs (AMD EPYC).", "r²SCAN+rVV10 relaxation (65 atoms): 159 s on 8 vCPUs (AMD EPYC).", "r²SCAN+rVV10 forces at displaced structures, for vibrations, in the DFT code (65 atoms): 2,570 s on 8 vCPUs (AMD EPYC).", "r²SCAN+rVV10 single point, 2 runs (65 atoms): 331 to 743 s each on 8 vCPUs (AMD EPYC).", "rev-vdW-DF2 relaxation (65 atoms): 72 s on 8 vCPUs (AMD EPYC).", "rev-vdW-DF2 single point (65 atoms): 65 s on 8 vCPUs (AMD EPYC).", "vdW-DF2 relaxation (65 atoms): 84 s on 8 vCPUs (AMD EPYC).", "vdW-DF2 single point (65 atoms): 352 s on 8 vCPUs (Intel Xeon).", "RPBE relaxation (65 atoms): 61 s on 8 vCPUs (AMD EPYC).", "RPBE single point (65 atoms): 78 s on 8 vCPUs (AMD EPYC)."]}